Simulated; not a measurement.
{"material": "Fm-3m ThP(100) on Pm-3m NbRh₃(100)", "family": "joints between two conductors", "design": {"substrate": "NbRh3", "film": "ThP", "fit": 1}, "method": "One abrupt interface between two stoichiometric slabs in vacuum, at 0 K, with the film strained to the substrate. Indices are on the axes of each space group's standard setting. Each crystal was relaxed beforehand in r²SCAN+rVV10 in VASP. The learned potential PET-MAD ranked its faces and endings, and with D3 chose the arrangement, and but for magnetic metals and some other magnets set the film's thinning and inner displacements and each slab's far face, which DFT holds as they are. r²SCAN+rVV10 in our DFT code (PAW, 480 eV, dipole correction) relaxed up to 6 Å on each side of the interface, and the same atoms of each slab alone, for up to three pairs of endings. The values are those of the pair with the highest work of separation less the cost of its two cuts, which is the potential's less what the bare slabs gain in DFT.", "check_against_measurements": {"summary": "The works were compared with published values for 30 pairs. The 6 pairs of solid elements, whose values rest on estimated surface energies, were 0.27 J/m² off (root mean square), but the 24 of a metal on a carbide, nitride or boride, mostly measured as liquid drops and then raised by 28% (the median by which the solid metals' calculated surface energies exceed their liquids' measured surface tensions), were 1.3 J/m² too high on average, and their differences hardly beat predicting none (1.15 against 1.26 J/m²). The work functions of 41 faces, nearly all of elements, were 0.31 eV off, and 0.11 eV too low on average. Works between other compounds, and the distance, are unchecked. About a fifth of the library was added after this comparison: most of its magnets, ordered alloys and semimetals, every crystal of over 24 atoms, and those with Pr, Nd or a noble gas.", "properties": {"work of separation": {"bar": "missed, with an error in a change of 1.18 J/m², against a bar of 0.45 and 1.44 for predicting no change", "least_change_taken_as_resolved": "1.45 J/m²"}, "contact potential": {"bar": "missed, with an error in a change of 0.41 eV, against a bar of 0.30 and 0.82 for predicting no change", "least_change_taken_as_resolved": "0.45 eV"}}}, "warnings": ["Nothing tests how far the two crystals would react in time, or whether this interface could be grown. Other faces, endings or oxygen contents can give very different values."], "substrate": {"formula": "NbRh3", "space_group": "Pm-3m", "lattice_lengths_A": [3.86, 3.86, 3.86], "face": "(100)", "cells_in_the_ending": 1, "outer_planes_before_relaxing": "Rh₂, NbRh at 1.9 Å", "on_the_relaxed_bare_face": "each element's outermost atom lies at a depth of 0.0 Å for Rh and 1.7 Å for Nb", "bare_work_function_eV": 4.67}, "film": {"formula": "ThP", "space_group": "Fm-3m", "lattice_lengths_A": [5.854, 5.854, 5.854], "face": "(100)", "cells_in_the_ending": 1, "outer_planes_before_relaxing": "ThP, ThP at 2.9 Å", "on_the_relaxed_bare_face": "each element's outermost atom lies at a depth of 0.0 Å for P and 0.2 Å for Th", "note": "The lattice lengths are the unstrained crystal's, and the bare levels the strained film's.", "bare_work_function_eV": 2.87}, "fit": "4 cells of ThP(100) on 5 of NbRh₃(100), with [01-1] along [012], in 74.5 Å² and 92 atoms; the film is strained by +4.2% and +4.2% in the plane and −1.1% along its normal", "values": {"work_of_separation_J_per_m2": 3.68, "shortest_distance_across_A": 2.45, "contact_potential_eV": -1.8}, "standard_errors": {}, "definitions": {"work_of_separation_J_per_m2": "The energy to part the interface into two relaxed slabs, with the film still strained.", "shortest_distance_across_A": "The shortest distance between an atom of the substrate and one of the film.", "contact_potential_eV": "The film's work function less the substrate's, on the bare faces that join."}, "search": ["the learned potential PET-MAD, with D3's dispersion, relaxed 32 placings of 2 pairs of endings, and has a work of separation of 3.82 J/m² for this one", "NbRh₃ ends, before relaxing and in one cell of its face, in Rh₂, NbRh at 1.9 Å", "ThP ends, before relaxing and in one cell of its face, in ThP, ThP at 2.9 Å"], "other_endings": ["in the same DFT with NbRh₃ ending in NbRh, Rh₂ at 1.9 Å, which ranks 0.57 J/m² behind: contact potential −2.05 eV and work of separation 3.10 J/m², with a bare work function of 4.92 eV for NbRh₃ and P–Rh nearest across (its joined cell's furthest atom, of Nb, moved 0.34 Å)"], "bonding": "shortest distance across 2.45 Å (Th–Rh, the film's atom first); contacts within 1.17 times their covalent radii and 0.7 Å of both atoms' shortest: Th–Rh 13.4 per nm² at 2.45–2.90 Å, P–Rh 10.7 per nm² at 2.47–2.49 Å", "structure": {"cell_A": [[3.86, 7.719, 0.0], [-7.719, 3.86, 0.0], [0.0, 0.0, 33.6]], "symbols": "Nb Rh Rh Rh Nb Rh Rh Rh Nb Rh Rh Rh Nb Rh Rh Rh Nb Rh Rh Rh Nb Rh Rh Rh Nb Rh Rh Rh Nb Rh Rh Rh Nb Rh Rh Rh Nb Rh Rh Rh Nb Rh Rh Rh Nb Rh Rh Rh Nb Rh Rh Rh Nb Rh Rh Rh Nb Rh Rh Rh Th P Th P Th P Th P Th P Th P Th P Th P Th P Th P Th P Th P Th P Th P Th P Th P", "substrate_atoms": 60, "positions_from_the_learned_potential_A": [[-3.86, 3.86, 6.62], [-1.93, 5.79, 6.58], [-3.86, 5.79, 8.43], [-1.93, 3.86, 8.44], [-3.86, 3.86, 10.42], [-1.93, 5.79, 10.38], [-3.86, 5.8, 12.3], [-1.94, 3.86, 12.3], [-3.84, 3.93, 14.25], [-1.93, 5.79, 14.28], [-3.88, 5.76, 16.18], [-1.9, 3.83, 16.18], [-3.86, 7.72, 6.62], [-1.93, 9.65, 6.58], [-3.86, 9.65, 8.43], [-1.93, 7.72, 8.44], [-3.86, 7.72, 10.42], [-1.93, 9.65, 10.38], [-3.87, 9.65, 12.28], [-1.92, 7.72, 12.3], [-3.8, 7.7, 14.25], [-1.99, 9.67, 14.21], [-3.89, 9.6, 16.19], [-1.95, 7.74, 16.18], [-7.72, 3.86, 6.62], [-5.79, 5.79, 6.58], [-0.0, 1.93, 8.43], [-5.79, 3.86, 8.44], [-0.0, 0.0, 10.42], [-5.79, 5.79, 10.38], [0.01, 1.93, 12.28], [-5.79, 3.85, 12.28], [0.0, 0.0, 14.36], [-5.82, 5.73, 14.21], [0.04, 1.98, 16.19], [-5.74, 3.83, 16.19], [0.0, 3.86, 6.62], [1.93, 5.79, 6.58], [-0.0, 5.79, 8.43], [1.93, 3.86, 8.44], [-0.0, 3.86, 10.42], [1.93, 5.79, 10.38], [-0.0, 5.78, 12.3], [1.93, 3.86, 12.32], [-0.06, 3.88, 14.25], [1.96, 5.85, 14.21], [0.03, 5.82, 16.18], [1.93, 3.86, 15.89], [0.0, 7.72, 6.62], [-1.93, 1.93, 6.58], [-0.0, 9.65, 8.43], [1.93, 7.72, 8.44], [-0.0, 7.72, 10.42], [-1.93, 1.93, 10.38], [0.0, 9.65, 12.32], [1.93, 7.73, 12.28], [-0.02, 7.66, 14.26], [-1.87, 1.9, 14.21], [-3.86, 1.93, 15.9], [1.89, 7.75, 16.2], [0.98, 6.72, 26.8], [-1.91, 5.76, 27.02], [-1.91, 5.77, 24.07], [0.98, 6.73, 24.07], [0.99, 6.73, 21.16], [-1.91, 5.77, 21.2], [-1.92, 5.77, 18.32], [0.99, 6.7, 18.23], [-0.95, 2.86, 26.8], [0.02, 9.62, 27.02], [0.02, 9.63, 24.07], [-0.95, 2.87, 24.07], [-0.94, 2.87, 21.16], [0.02, 9.62, 21.21], [0.03, 9.61, 18.39], [-0.96, 2.87, 18.23], [-2.88, 8.65, 26.8], [-5.77, 7.69, 27.02], [-5.77, 7.7, 24.07], [-2.88, 8.66, 24.07], [-2.87, 8.67, 21.16], [-5.77, 7.69, 21.21], [-5.76, 7.67, 18.39], [-2.86, 8.68, 18.23], [-4.81, 4.79, 26.8], [-3.84, 11.55, 27.02], [-3.84, 11.56, 24.07], [-4.81, 4.8, 24.07], [-4.8, 4.8, 21.17], [-3.84, 11.56, 21.19], [-3.85, 11.56, 18.3], [-4.81, 4.8, 18.24]], "relaxed_positions_A": [[-3.86, 3.86, 6.62], [-1.93, 5.79, 6.58], [-3.86, 5.79, 8.43], [-1.93, 3.86, 8.44], [-3.86, 3.86, 10.42], [-1.93, 5.79, 10.38], [-3.86, 5.8, 12.31], [-1.94, 3.86, 12.31], [-3.85, 3.92, 14.25], [-1.93, 5.79, 14.29], [-3.88, 5.76, 16.2], [-1.9, 3.84, 16.2], [-3.86, 7.72, 6.62], [-1.93, 9.65, 6.58], [-3.86, 9.65, 8.43], [-1.93, 7.72, 8.44], [-3.86, 7.72, 10.42], [-1.93, 9.65, 10.38], [-3.87, 9.65, 12.29], [-1.92, 7.72, 12.31], [-3.8, 7.7, 14.25], [-1.98, 9.68, 14.24], [-3.88, 9.59, 16.19], [-1.96, 7.74, 16.2], [-7.72, 3.86, 6.62], [-5.79, 5.79, 6.58], [-0.0, 1.93, 8.43], [-5.79, 3.86, 8.44], [-0.0, 0.0, 10.42], [-5.79, 5.79, 10.38], [0.01, 1.93, 12.29], [-5.79, 3.85, 12.29], [0.0, -0.0, 14.35], [-5.83, 5.74, 14.24], [0.02, 1.98, 16.19], [-5.73, 3.84, 16.19], [0.0, 3.86, 6.62], [1.93, 5.79, 6.58], [-0.0, 5.79, 8.43], [1.93, 3.86, 8.44], [-0.0, 3.86, 10.42], [1.93, 5.79, 10.38], [-0.0, 5.78, 12.31], [1.93, 3.86, 12.33], [-0.06, 3.87, 14.25], [1.97, 5.84, 14.24], [0.02, 5.82, 16.2], [1.93, 3.86, 15.94], [0.0, 7.72, 6.62], [-1.93, 1.93, 6.58], [-0.0, 9.65, 8.43], [1.93, 7.72, 8.44], [-0.0, 7.72, 10.42], [-1.93, 1.93, 10.38], [0.0, 9.65, 12.33], [1.93, 7.73, 12.29], [-0.01, 7.66, 14.25], [-1.88, 1.89, 14.24], [-3.86, 1.93, 15.94], [1.88, 7.74, 16.19], [0.97, 6.73, 26.82], [-1.92, 5.77, 27.04], [-1.92, 5.78, 24.09], [0.97, 6.74, 24.1], [0.97, 6.74, 21.18], [-1.92, 5.78, 21.24], [-1.93, 5.78, 18.34], [0.97, 6.74, 18.28], [-0.96, 2.87, 26.82], [0.01, 9.63, 27.04], [0.01, 9.64, 24.09], [-0.96, 2.88, 24.1], [-0.96, 2.88, 21.18], [0.01, 9.64, 21.23], [0.01, 9.64, 18.38], [-0.97, 2.89, 18.28], [-2.89, 8.66, 26.82], [-5.78, 7.7, 27.04], [-5.78, 7.71, 24.09], [-2.89, 8.67, 24.1], [-2.88, 8.68, 21.18], [-5.78, 7.71, 21.23], [-5.78, 7.71, 18.38], [-2.88, 8.68, 18.28], [-4.82, 4.8, 26.82], [-3.85, 11.56, 27.04], [-3.85, 11.57, 24.09], [-4.82, 4.81, 24.1], [-4.82, 4.82, 21.18], [-3.85, 11.57, 21.2], [-3.85, 11.57, 18.27], [-4.82, 4.82, 18.28]], "largest_force_eV_per_A": 0.023}, "run_times": ["structure search with the learned potential PET-MAD and D3 (92 atoms): 136 s on 16 vCPUs (AMD EPYC).", "r²SCAN+rVV10 relaxation of a slab in our DFT code, 5 runs (32 to 92 atoms): 27 to 211 s each on 16 vCPUs (AMD EPYC, Intel Xeon).", "r²SCAN+rVV10 single point of a slab in our DFT code, 5 runs (32 to 92 atoms): 48 to 269 s each on 16 vCPUs (AMD EPYC, Intel Xeon)."]}